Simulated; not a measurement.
{"material": "amorphous Sb₁₀As₉Si₅S₇₆", "family": "chalcogenide glasses", "design": {"Ge": 0, "As": 9, "Sb": 10, "Si": 5, "Ga": 0, "chalcogens": {"S": 100}}, "nominal_atomic_percent": {"Sb": 10, "As": 9, "Si": 5, "S": 76.0}, "method": "Two learned potentials were used, both NEPs fitted to r²SCAN-D3. The second is the first, fitted further with 1,739 structures of Sb with S, Se or Te. The first cooled 16 melts of about 400 atoms from 1400 K at 0.5 K/ps in LAMMPS. The second cooled 16 melts of about 400 atoms from 1400 K at 0.5 K/ps in LAMMPS. The melts were cooled under 0.1 GPa, which was then released. The density and the number density are the first potential's, at 300 K, over the 16 of its glasses that stayed amorphous. The neighbours are the second's, at 300 K, over the 16 of its own that stayed amorphous, and its density is given apart, as that hasn't been compared with measurements. The mean coordination counts an atom's neighbours, which lie within 1.18 times the sum of the covalent radii. The neighbours are counted in the same way. The rest are means over small cells of about 81 atoms, which the second potential quenched faster, at its own density. r²SCAN-D3 in the DFT code relaxed the atoms without spin, with the volume held, and HSE06 was run on the result. A gap lies between a cell's highest filled and lowest empty levels at Γ. The gap without tail states leaves about four orbitals per hundred atoms out of each band. The formation energy is from the elements' crystals, with no correction. The quench is many orders of magnitude faster than any real melt's, and the glass has no hydrogen or pores, so a deposited film may be denser or lighter. This composition may crystallise or unmix when it is really melted. The potentials' structures are approximate, which can leave the gaps a little too narrow, and the second's haven't been compared with measurements. No glass with Sb and without Ge was compared with measurements. In such selenides the first potential has given Sb four Se at 2.72 Å, where measured Ge–Ga–Sb–Se glasses have three at 2.58 Å, so its network, and with it the density, may be an artefact.", "check_against_measurements": {"summary": "This method's density was compared with 44 bulk chalcogenide glasses. It was 5% low on average and 12% low at worst, and a change between any two was off by 4.4% (root mean square). Between like glasses of one series it did no better than keeping the volume of an atom constant. The error follows the composition, for a reason that is unchecked. Ge–As–Se glasses with at most 25% Ge and at least 60% Se were 6 to 10% too light and GeS₂ 12%, while selenides with 33 to 40% Ge were within 2%, glasses with Ga within about 3%, and tellurides 0 to 5% too light. The number density is the same quantity over the known mean mass, so it has the same errors. No deposited film was compared, and nor was any gap, formation energy or coordination number.", "properties": {"density": {"bar": "met", "least_change_taken_as_resolved": "13%"}, "number density": {"bar": "met", "least_change_taken_as_resolved": "13%"}}}, "density_g_per_cm3": {"mean": 2.673, "standard_error": 0.006}, "atoms_per_nm3": {"mean": 36.022, "standard_error": 0.082}, "mean_coordination": {"mean": 2.294, "standard_error": 0.002}, "formation_energy_ev_per_atom": {"mean": -0.123, "standard_error": 0.003}, "r2scan_gap_ev": null, "r2scan_gap_without_tail_states_ev": {"mean": 2.177, "standard_error": 0.066}, "hse06_gap_ev": null, "hse06_gap_without_tail_states_ev": {"mean": 2.833, "standard_error": 0.078}, "each_glass_density_g_per_cm3": [2.675, 2.661, 2.693, 2.682, 2.694, 2.658, 2.708, 2.688, 2.648, 2.662, 2.677, 2.623, 2.649, 2.652, 2.716, 2.682], "neighbours": {"As": {"As": {"number": 0.01, "distance_angstrom": 2.67}, "S": {"number": 2.997, "distance_angstrom": 2.296}}, "Sb": {"Si": {"number": 0.002, "distance_angstrom": 2.939}, "S": {"number": 3.05, "distance_angstrom": 2.498}}, "Si": {"Sb": {"number": 0.003, "distance_angstrom": 2.939}, "Si": {"number": 0.019, "distance_angstrom": 2.555}, "S": {"number": 4.0, "distance_angstrom": 2.13}}, "S": {"As": {"number": 0.355, "distance_angstrom": 2.296}, "Sb": {"number": 0.401, "distance_angstrom": 2.498}, "Si": {"number": 0.263, "distance_angstrom": 2.13}, "S": {"number": 0.977, "distance_angstrom": 2.06}}}, "small_cells": {"asked": 6, "relaxed": 6, "with_hse06": 6, "whose_relaxation_ended_early": 0, "with_crystalline_order": 0}, "second_potentials_density_g_per_cm3": {"mean": 2.691, "standard_error": 0.007}, "notes_on_the_results": {"why_null": "Values of r2scan_gap_ev and hse06_gap_ev that aren't known to be sound are left out."}, "run_times": ["the first learned potential's quench at 0.5 K/ps in LAMMPS, 4 melts to a run, 4 runs (400 atoms): 6,314 to 6,529 s each on 4 vCPUs (AMD EPYC).", "the second learned potential's quench at 0.5 K/ps in LAMMPS, 16 melts to a run: 5,709 s on 16 vCPUs (AMD EPYC).", "the second learned potential's quench of small cells in LAMMPS, 6 cells to a run: 131 s on 8 vCPUs (AMD EPYC).", "r²SCAN-D3 relaxation of the atoms in the DFT code, 6 cells to a run: 441 s on 16 vCPUs (Intel Xeon).", "HSE06 single point, 6 cells to a run: 129 s on 16 vCPUs (Intel Xeon).", "r²SCAN-D3 single point, 6 cells to a run: 76 s on 16 vCPUs (Intel Xeon)."]}